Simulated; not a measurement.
{"formula": "Rb2NaGaF6", "space_group": "Fm-3m", "property": "refractive index and optical absorption", "method": {"name": "r²SCAN by independent particles, moved to HSE06's gap, without excitons, local fields, phonons or spin–orbit coupling", "program": "dft", "known_error": "In our tests on 54 crystals with direct gaps over 1.2 eV, it missed the refractive index measured below the gap by 3% on average, while Abbe numbers were about a quarter too high, and absorption near the edge was often only half the measured."}, "notes": ["The onsets rest on HSE06's gap, which is too narrow in such halides, and leave out excitons, which lower a real edge and so take back part of that error. In our tests on five, that gap lay from 1.5 eV under the measured edge of absorption to 0.3 above it.", "The remaining notes are on the crystal's structure and ground state.", "The gap of a halide in r²SCAN is typically 25 to 35% too narrow, by our tests."], "structure": {"cell": {"a": 8.378}, "sites": [["Rb", "8c", 0.25, 0.25, 0.25], ["Na", "4a", 0, 0, 0], ["Ga", "4b", 0.5, 0.5, 0.5], ["F", "24e", 0.2728, 0, 0]], "relaxed_in": "r²SCAN", "starting_structure": "a calculated one from the Materials Project"}, "values": {"refractive_index_at_long_wavelengths": 1.44, "electronic_permittivity": 2.08, "refractive_index_at_589_nm": 1.45, "abbe_number": 110, "onset_of_direct_absorption_at_1_per_μm_eV": 8.98, "onset_above_band_gap_eV": 0.31, "onset_of_direct_absorption_at_10_per_μm_eV": 9.38, "direct_absorption_at_589_nm_per_μm": 0, "efficiency_of_an_ideal_solar_cell_0.5_μm_thick_by_direct_absorption_percent": 0.0}, "ground_state": {"method": "r²SCAN", "program": "dft", "energy_above_hull_meV_per_atom": 0, "magnetic_order": "none"}, "notes_on_the_results": {"notes": ["Every transition is moved up by 1.40 eV, which makes the least direct gap 8.67 eV, as in HSE06. That is also its band gap.", "The transition across r²SCAN's least direct gap, at Γ, is forbidden or nearly so: its Kane energy 2|p|²/m is under 0.01 eV. The first transition at that point whose mean Kane energy is 1 eV or more lies 0.31 eV higher.", "Direct absorption that is under 1 per μm, but can still matter in a thick piece, begins at the least direct gap of 8.67 eV.", "Up to 16 eV, the mean ε₂, smoothed by 0.1 eV, has peaks of 0.99 at 11.1 eV, 1.6 at 12.3 eV, 2.7 at 13.2 eV and 1.6 at 15.4 eV."]}, "run_times": {"this_property": ["HSE06 single point (10 atoms, 4×4×4 k-mesh): 5 s on 16 vCPUs (AMD EPYC 9R45).", "r²SCAN single point with independent-particle optics (10 atoms, 5×5×5 k-mesh, 77 bands, k·p interpolation between the k-points): 21 s on 4 vCPUs (Intel Xeon).", "r²SCAN single point with independent-particle optics (10 atoms, 5×5×5 k-mesh, 1 k-point for the optics, 24 empty bands): 7 s on 4 vCPUs (Intel Xeon).", "Together these used 3.2 vCPU-minutes."]}}